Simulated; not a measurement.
{"material": "Au(111) on Ni₂B(101) (CuAl₂ structure)", "family": "metal films on borides", "design": {"metal": "Au(111)", "substrate": "Ni2B(101)"}, "interface": "Au(111) on Ni₂B(101) (CuAl₂ structure)", "metal_structure": "fcc", "model": "A clean film on a clean face, at 0 K. It is strained to a common cell with at least six of its atoms to a layer, and never to a smaller one or a multiple of that, even where the two lattices match, so it usually meets the face at many different sites. The work of adhesion is the work to part them, or twice the metal's surface energy if that is less. The contact angle follows from it by the Young–Dupré equation.", "method": "r²SCAN+rVV10 with PAW at 450 eV, in the DFT code. The learned potential PET-MAD searched for the face's reconstruction and the film's placing, and DFT relaxed the lowest that it found, with the ceramic's lower half held and the film's outer layers rigid. There is no dipole correction. Each material's crystal and surface energy, and an insulator's band edges, were calculated once beforehand, and aren't among this design's timed runs.", "check_against_measurements": {"summary": "The work of adhesion was compared with published wetting, mostly read at second hand (Samsonov 1973, Passerone 2006 and 2007, and others). Nearly all is of liquid drops, whose works were divided by 0.78, the median ratio of the liquids' measured tensions to the calculated surface energies. On 18 pairs, changes were 1.21 J/m² off, against 1.36 for predicting none. All 18 were calculated to wet fully, though 13 were measured at over 90°, perhaps on oxidised faces. Each value is then twice the metal's surface energy, whatever the substrate. With one disputed pair, Cu on TiB₂, the method is no better than predicting no change. The height is unchecked. Those pairs are all on TiB₂, ZrB₂ and HfB₂, so the other borides are unchecked, as are films of Sb, Bi and compounds.", "properties": {"work of adhesion": {"bar": "missed, with an error in a change of 1.21 J/m² where at most 0.45 was allowed, and 55% of signs right where 80% were needed", "least_change_taken_as_resolved": "1.3 J/m²"}}}, "work_of_adhesion_J_per_m2": 2.45, "work_to_part_J_per_m2": 2.96, "work_to_part_before_sides_relax_J_per_m2": 3.11, "work_to_part_by_PET_MAD_J_per_m2": 2.12, "contact_angle_degrees": 0, "metal_surface_energy_J_per_m2": 1.22, "ceramic_surface_energy_mean_of_both_faces_J_per_m2": 2.85, "first_layer_above_highest_ceramic_atom_angstrom": 1.96, "first_layer_to_nearest_ceramic_atom": {"Au–Ni": {"least_angstrom": 2.49, "mean_angstrom": 2.58}, "Au–B": {"least_angstrom": 2.23, "mean_angstrom": 2.8}}, "in_the_top_angstrom_of_a_cell_of_the_bare_face": "2 Ni and 1 B", "area_angstrom2": 79.5, "film_principal_strains": [0.014, -0.0205], "angle_as_laid_between_film_shortest_in_plane_bond_and_face_shortest_repeat_degrees": 21.9, "k_mesh": [5, 2, 1], "crystals": ["Ni₂B is indexed in I4/mcm, with a = 4.919 Å, c = 4.199 Å, as DFT relaxed it. It started from the Crystallography Open Database's entry 1511265, which PET-MAD relaxed first."], "structure_relaxed_by_PET_MAD": {"cell_angstrom": [[2.978, 3.915, 0.0], [-14.359, 7.831, 0.0], [0.0, 0.0, 28.672]], "elements": ["Ni", "Ni", "Ni", "Ni", "Ni", "B", "B", "B", "B", "B", "Ni", "Ni", "Ni", "Ni", "Ni", "Ni", "Ni", "Ni", "Ni", "Ni", "B", "B", "B", "B", "B", "Ni", "Ni", "Ni", "Ni", "Ni", "Ni", "Ni", "Ni", "Ni", "Ni", "B", "B", "B", "B", "B", "Ni", "Ni", "Ni", "Ni", "Ni", "Ni", "Ni", "Ni", "Ni", "Ni", "B", "B", "B", "B", "B", "Ni", "Ni", "Ni", "Ni", "Ni", "Ni", "Ni", "Ni", "Ni", "Ni", "B", "B", "B", "B", "B", "Ni", "Ni", "Ni", "Ni", "Ni", "Ni", "Ni", "Ni", "Ni", "Ni", "B", "B", "B", "B", "B", "Ni", "Ni", "Ni", "Ni", "Ni", "Au", "Au", "Au", "Au", "Au", "Au", "Au", "Au", "Au", "Au", "Au", "Au", "Au", "Au", "Au", "Au", "Au", "Au", "Au", "Au", "Au", "Au", "Au", "Au", "Au", "Au", "Au", "Au", "Au", "Au", "Au", "Au", "Au", "Au", "Au", "Au", "Au", "Au", "Au", "Au", "Au", "Au", "Au", "Au"], "positions_angstrom": [[-10.975, 7.312, 5.5], [-5.827, 3.397, 5.5], [-6.912, 7.312, 5.5], [2.299, 3.397, 5.5], [-1.764, 3.397, 5.5], [-10.037, 10.737, 5.764], [-4.889, 6.822, 5.764], [-8.952, 6.822, 5.764], [0.259, 2.906, 5.764], [-3.804, 2.906, 5.764], [-9.038, 8.863, 5.913], [-3.89, 4.948, 5.913], [-7.953, 4.948, 5.913], [-13.101, 8.863, 5.913], [0.173, 4.948, 5.913], [-9.996, 5.538, 6.981], [-1.871, 5.538, 6.981], [-5.934, 5.538, 6.981], [-11.082, 9.453, 6.981], [-0.786, 1.622, 6.981], [-11.115, 11.558, 7.244], [-5.967, 7.643, 7.244], [-10.03, 7.643, 7.244], [-0.819, 3.727, 7.244], [-4.882, 3.727, 7.244], [-12.065, 7.116, 7.56], [-3.939, 7.116, 7.56], [-8.002, 7.116, 7.56], [1.209, 3.201, 7.56], [-2.854, 3.201, 7.56], [-9.09, 8.955, 8.609], [-3.942, 5.039, 8.609], [-8.004, 5.039, 8.609], [-13.152, 8.955, 8.609], [0.121, 5.039, 8.609], [-7.053, 8.454, 8.866], [-1.905, 4.539, 8.866], [-5.968, 4.539, 8.866], [-11.116, 8.454, 8.866], [-0.82, 0.624, 8.866], [-10.088, 6.631, 9.126], [-4.941, 2.716, 9.126], [-6.026, 6.631, 9.126], [-11.174, 10.546, 9.126], [-0.878, 2.716, 9.126], [-12.141, 7.188, 10.222], [-4.018, 7.198, 10.225], [-8.078, 7.192, 10.235], [1.13, 3.277, 10.219], [-2.931, 3.279, 10.221], [-8.133, 9.28, 10.464], [-2.988, 5.372, 10.466], [-7.054, 5.368, 10.47], [-12.198, 9.279, 10.457], [-1.901, 1.451, 10.455], [-10.164, 8.79, 10.741], [-5.022, 4.882, 10.739], [-6.102, 8.792, 10.746], [0.129, 0.96, 10.735], [-0.954, 4.886, 10.739], [-10.182, 6.71, 11.803], [-5.028, 2.803, 11.795], [-6.129, 6.702, 11.812], [-11.269, 10.624, 11.789], [-0.968, 2.797, 11.782], [-9.266, 10.115, 12.139], [-4.118, 6.198, 12.135], [-8.175, 6.203, 12.174], [1.026, 2.289, 12.128], [-3.02, 2.297, 12.152], [-8.185, 8.33, 12.372], [-3.03, 4.405, 12.345], [-7.116, 4.387, 12.373], [-12.256, 8.326, 12.342], [1.031, 4.416, 12.349], [-10.244, 8.897, 13.542], [-5.103, 4.935, 13.495], [-6.15, 8.889, 13.564], [0.072, 1.035, 13.534], [-0.987, 4.993, 13.542], [-10.331, 10.954, 13.598], [-5.156, 7.019, 13.619], [-9.242, 7.05, 13.584], [-0.017, 3.138, 13.564], [-4.099, 3.133, 13.619], [-11.307, 6.577, 13.889], [-3.124, 6.459, 13.878], [-7.197, 6.591, 13.929], [-12.364, 10.471, 13.879], [-2.053, 2.704, 13.89], [-6.602, 10.942, 15.811], [-7.064, 8.203, 16.0], [-9.06, 12.57, 15.67], [-9.494, 9.819, 16.052], [-14.375, 10.586, 15.774], [-11.735, 11.696, 16.035], [-16.735, 12.44, 15.807], [-14.091, 13.403, 16.075], [-19.186, 14.193, 15.832], [-16.34, 15.282, 15.945], [-18.741, 16.927, 16.029], [-8.712, 8.362, 18.398], [-6.059, 9.464, 18.401], [-11.056, 10.151, 18.4], [-8.382, 11.24, 18.281], [-13.386, 11.92, 18.402], [-10.708, 13.015, 18.324], [-15.732, 13.726, 18.399], [-13.039, 14.798, 18.319], [-18.051, 15.475, 18.365], [-18.367, 12.653, 18.323], [-20.696, 14.424, 18.373], [-7.688, 9.711, 20.805], [-8.008, 6.863, 20.805], [-10.028, 11.49, 20.805], [-10.347, 8.643, 20.805], [-12.368, 13.27, 20.805], [-12.687, 10.423, 20.805], [-14.708, 15.05, 20.805], [-15.027, 12.202, 20.805], [-17.048, 16.829, 20.805], [-17.367, 13.982, 20.805], [-19.707, 15.762, 20.805], [-6.696, 11.016, 23.172], [-7.015, 8.168, 23.172], [-9.036, 12.796, 23.172], [-9.355, 9.948, 23.172], [-14.354, 10.66, 23.172], [-11.695, 11.728, 23.172], [-16.694, 12.44, 23.172], [-14.035, 13.507, 23.172], [-19.034, 14.219, 23.172], [-16.375, 15.287, 23.172], [-18.715, 17.067, 23.172]]}, "structure_relaxed_by_DFT": {"cell_angstrom": [[2.978, 3.915, 0.0], [-14.359, 7.831, 0.0], [0.0, 0.0, 28.672]], "elements": ["Ni", "Ni", "Ni", "Ni", "Ni", "B", "B", "B", "B", "B", "Ni", "Ni", "Ni", "Ni", "Ni", "Ni", "Ni", "Ni", "Ni", "Ni", "B", "B", "B", "B", "B", "Ni", "Ni", "Ni", "Ni", "Ni", "Ni", "Ni", "Ni", "Ni", "Ni", "B", "B", "B", "B", "B", "Ni", "Ni", "Ni", "Ni", "Ni", "Ni", "Ni", "Ni", "Ni", "Ni", "B", "B", "B", "B", "B", "Ni", "Ni", "Ni", "Ni", "Ni", "Ni", "Ni", "Ni", "Ni", "Ni", "B", "B", "B", "B", "B", "Ni", "Ni", "Ni", "Ni", "Ni", "Ni", "Ni", "Ni", "Ni", "Ni", "B", "B", "B", "B", "B", "Ni", "Ni", "Ni", "Ni", "Ni", "Au", "Au", "Au", "Au", "Au", "Au", "Au", "Au", "Au", "Au", "Au", "Au", "Au", "Au", "Au", "Au", "Au", "Au", "Au", "Au", "Au", "Au", "Au", "Au", "Au", "Au", "Au", "Au", "Au", "Au", "Au", "Au", "Au", "Au", "Au", "Au", "Au", "Au", "Au", "Au", "Au", "Au", "Au", "Au"], "positions_angstrom": [[-10.975, 7.312, 5.5], [-5.827, 3.397, 5.5], [-6.912, 7.312, 5.5], [2.299, 3.397, 5.5], [-1.764, 3.397, 5.5], [-10.037, 10.737, 5.764], [-4.889, 6.822, 5.764], [-8.952, 6.822, 5.764], [0.259, 2.906, 5.764], [-3.804, 2.906, 5.764], [-9.038, 8.863, 5.913], [-3.89, 4.948, 5.913], [-7.953, 4.948, 5.913], [-13.101, 8.863, 5.913], [0.173, 4.948, 5.913], [-9.996, 5.538, 6.981], [-1.871, 5.538, 6.981], [-5.934, 5.538, 6.981], [-11.082, 9.453, 6.981], [-0.786, 1.622, 6.981], [-11.115, 11.558, 7.244], [-5.967, 7.643, 7.244], [-10.03, 7.643, 7.244], [-0.819, 3.727, 7.244], [-4.882, 3.727, 7.244], [-12.065, 7.116, 7.56], [-3.939, 7.116, 7.56], [-8.002, 7.116, 7.56], [1.209, 3.201, 7.56], [-2.854, 3.201, 7.56], [-9.09, 8.955, 8.609], [-3.942, 5.039, 8.609], [-8.004, 5.039, 8.609], [-13.152, 8.955, 8.609], [0.121, 5.039, 8.609], [-7.053, 8.454, 8.866], [-1.905, 4.539, 8.866], [-5.968, 4.539, 8.866], [-11.116, 8.454, 8.866], [-0.82, 0.624, 8.866], [-10.088, 6.631, 9.126], [-4.941, 2.716, 9.126], [-6.026, 6.631, 9.126], [-11.174, 10.546, 9.126], [-0.878, 2.716, 9.126], [-12.144, 7.19, 10.214], [-4.021, 7.195, 10.213], [-8.082, 7.191, 10.223], [1.128, 3.278, 10.211], [-2.933, 3.279, 10.213], [-8.135, 9.277, 10.457], [-2.99, 5.368, 10.459], [-7.055, 5.365, 10.462], [-12.201, 9.279, 10.456], [-1.903, 1.45, 10.45], [-10.162, 8.784, 10.736], [-5.02, 4.872, 10.732], [-6.098, 8.784, 10.74], [0.133, 0.955, 10.731], [-0.95, 4.878, 10.737], [-10.178, 6.703, 11.779], [-5.025, 2.796, 11.773], [-6.122, 6.696, 11.789], [-11.265, 10.62, 11.769], [-0.964, 2.791, 11.767], [-9.247, 10.104, 12.104], [-4.1, 6.184, 12.097], [-8.156, 6.195, 12.132], [1.047, 2.28, 12.099], [-3.002, 2.289, 12.117], [-8.172, 8.318, 12.355], [-3.024, 4.393, 12.336], [-7.1, 4.373, 12.353], [-12.243, 8.31, 12.337], [1.048, 4.407, 12.339], [-10.231, 8.882, 13.512], [-5.097, 4.922, 13.472], [-6.134, 8.875, 13.525], [0.086, 1.023, 13.516], [-0.974, 4.986, 13.51], [-10.313, 10.936, 13.558], [-5.138, 7.0, 13.571], [-9.222, 7.028, 13.541], [0.003, 3.123, 13.525], [-4.09, 3.118, 13.579], [-11.286, 6.544, 13.866], [-3.113, 6.431, 13.853], [-7.18, 6.574, 13.894], [-12.343, 10.456, 13.856], [-2.04, 2.694, 13.867], [-6.586, 10.949, 15.759], [-7.06, 8.213, 15.932], [-9.067, 12.538, 15.61], [-9.519, 9.809, 15.996], [-14.366, 10.585, 15.726], [-11.738, 11.692, 15.995], [-16.715, 12.436, 15.758], [-14.086, 13.388, 16.028], [-19.183, 14.206, 15.782], [-16.309, 15.288, 15.867], [-18.735, 16.925, 15.983], [-8.702, 8.364, 18.311], [-6.051, 9.464, 18.314], [-11.053, 10.149, 18.315], [-8.374, 11.237, 18.187], [-13.376, 11.922, 18.329], [-10.695, 13.02, 18.24], [-15.73, 13.73, 18.304], [-13.033, 14.804, 18.229], [-18.036, 15.466, 18.275], [-18.36, 12.657, 18.232], [-20.694, 14.425, 18.277], [-7.689, 9.712, 20.655], [-8.008, 6.865, 20.655], [-10.029, 11.492, 20.655], [-10.348, 8.645, 20.655], [-12.369, 13.272, 20.655], [-12.688, 10.424, 20.655], [-14.709, 15.052, 20.655], [-15.028, 12.204, 20.655], [-17.049, 16.831, 20.655], [-17.368, 13.984, 20.655], [-19.708, 15.763, 20.655], [-6.697, 11.018, 23.022], [-7.016, 8.17, 23.022], [-9.037, 12.797, 23.022], [-9.356, 9.95, 23.022], [-14.354, 10.662, 23.022], [-11.696, 11.73, 23.022], [-16.694, 12.441, 23.022], [-14.036, 13.509, 23.022], [-19.034, 14.221, 23.022], [-16.375, 15.289, 23.022], [-18.716, 17.068, 23.022]]}, "work_of_adhesion_is_capped": "The calculated work to part is larger than the metal's own work of cohesion, so the work of adhesion is the latter. The work to part is the interface's, and a margin of under about 0.1 J/m² doesn't settle which would break first.", "run_times": ["search of a film's placings with PET-MAD (134 atoms): 66 s on 16 vCPUs (AMD EPYC).", "r²SCAN+rVV10 relaxation of a slab, 5 runs (44 to 134 atoms): 78 to 370 s each on 16 vCPUs (AMD EPYC)."]}